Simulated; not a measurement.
{"formula": "PdTe2", "space_group": "Cmc2_1", "property": "one free layer's structure and bands, and the energy to peel it off the crystal", "method": {"name": "r²SCAN+rVV10, with HSE06 for the gap that is marked so", "program": "dft", "known_error": "In our tests its exfoliation energies lay within the wide scatter of measurements for three crystals and 35% under the one measurement for a fourth, the gaps of 11 monolayers were on average a fifth narrower than tunnelling spectra give on a substrate (which itself narrows them), and the ionisation energies of three dichalcogenides were within 0.15 eV of the usual values on a substrate, so that with the narrow gaps their affinities came out 0.4 to 0.6 eV too large, while wide-gap BN's ionisation energy was 1.5 eV too small. Those tests were all without HSE06."}, "notes": ["The layer's other figures leave out spin–orbit coupling.", "The shortest contact between the crystal's layers is Te–Te.", "The layer was relaxed with about 14 Å of vacuum between its images, keeping its symmetry, and wasn't tested for distortions or unstable vibrations. Its cell is converged to about 0.3% by its stress, with any steps made between relaxations in fixed cells.", "The space group and the ground state are the bulk crystal's, as are the sizes of the errors in the later notes, though their warnings about the method hold for the layer too."], "caution": "Some of these results are doubtful; see the notes after them.", "values": {"exfoliation_energy_meV_per_Å2": 32.7, "exfoliation_energy_meV_per_atom": 152, "layer_band_gap_eV": 0.24, "layer_gap_is_direct": false, "layer_least_direct_gap_eV": 0.8, "layer_valence_top_at": "Γ", "layer_conduction_bottom_at": "a point 0.7 of the way from Γ to K", "layer_band_gap_hse06_eV": 0.44, "layer_band_gap_with_spin_orbit_eV": 0.0, "layer_ionisation_energy_eV": 4.73, "layer_electron_affinity_eV": 4.49, "layer_magnetic_order": "none", "layer_thickness_between_outermost_nuclei_Å": 2.8, "layer_strain_when_freed_percent": {"least": -1.4, "greatest": -1.3}, "layer_spacing_in_the_crystal_Å": 5.51, "shortest_contact_between_layers_Å": 3.57}, "structure": {"free_layer": {"layer_group_in_its_standard_setting": "p-3m1", "cell": {"a": 3.961, "b": 3.961, "gamma": 120.0}, "columns": ["element", "x", "y", "height_Å"], "atoms": [["Pd", 0.0, 0.0, 0.0], ["Te", 0.6667, 0.3333, -1.4], ["Te", 0.3333, 0.6667, 1.4]], "relaxed_in": "r²SCAN+rVV10"}, "bulk_crystal": {"cell": {"a": 4.011, "b": 6.955, "c": 11.019}, "sites": [["Pd", "4a", 0, 0.1643, 0], ["Te", "4a", 0, 0.1691, 0.3747], ["Te", "4a", 0, 0.5024, 0.6256]], "relaxed_in": "r²SCAN+rVV10", "starting_structure": "a calculated one from the Open Quantum Materials Database"}}, "ground_state": {"method": "r²SCAN+rVV10", "program": "dft", "energy_above_hull_meV_per_atom": 33, "magnetic_order": "none"}, "notes_on_the_results": {"notes": ["Where the edges lie is less sure than the gap, since other valleys may come close.", "In HSE06, by the DFT code, at the same positions and without spin–orbit coupling, the layer's gap is 0.44 eV, indirect by 0.56 eV. The crystal's gap in HSE06 is zero.", "In the DFT code's r²SCAN+rVV10, the layer's gap is none, or under 0.05 eV, with spin–orbit coupling and 0.24 eV without. The coupling may have inverted the bands, which wasn't tested.", "The remaining notes are on the crystal's structure and ground state.", "The crystal's relaxation moved far from the starting structure.", "The crystal's structure is within 0.1 Å of space group P6_3mc.", "The crystal lies 33 meV per atom above another structure of this formula, a measured one (COD 2004955) in space group P-3m1."]}, "run_times": {"this_property": ["r²SCAN+rVV10 single point, 2 runs (6 atoms, 1,176 k-points): 9 to 33 s each on 16 vCPUs (AMD EPYC).", "r²SCAN+rVV10 single point, 3 runs (3 atoms, cell with vacuum): from 5 s (64 k-points) to 21 s (196 k-points) on 4 vCPUs (AMD EPYC), summing to 35 s.", "r²SCAN+rVV10 relaxation in a fixed cell, 3 runs (3 atoms, 196 k-points, cell with vacuum, 4 steps): 9 to 12 s each on 4 vCPUs (AMD EPYC), summing to 33 s.", "r²SCAN+rVV10 single point with band energies, 6 runs (3 atoms, 64 k-points, cell with vacuum): from 8 s (bands at 11 k-points) to 13 s (bands at 52 k-points) on 4 vCPUs (AMD EPYC), summing to 65 s.", "HSE06 single point with band energies, 4 runs: from 21 s (3 atoms, 98 k-points, bands at 3 k-points, cell with vacuum) to 31 s (6 atoms, 96 k-points, bands at 5 k-points) on 16 vCPUs (AMD EPYC), summing to 1.7 min.", "HSE06 single point, 2 runs: 19 s (6 atoms, 96 k-points) and 20 s (3 atoms, 98 k-points, cell with vacuum) on 16 vCPUs (AMD EPYC).", "r²SCAN+rVV10+SOC single point with band energies (3 atoms, 98 k-points, bands at 13 k-points, cell with vacuum): 17 s on 4 vCPUs (AMD EPYC).", "Together these used 59 vCPU-minutes."]}}